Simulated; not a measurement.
{"formula": "CuMgVO4", "space_group": "Cmcm", "property": "surface energy and band edges", "of": {"face": "(1 1 2)", "termination": "2 O, with O at 0.15 Å beneath it as cut"}, "method": {"name": "r²SCAN on a slab, with HSE06 for the band edges that are marked so", "program": "dft", "known_error": "In our tests on ten faces, ionisation energies were on average 0.4 eV off in HSE06 and 0.8 in r²SCAN, and up to 1.1 and 1.7 too low (MgO), and seven faces' affinities 0.3 and 0.4 eV off on average, and up to 0.9 and 1.2; the surface energy is untested."}, "notes": ["The cut breaks 6.8 Mg–O (2.12 Å), 3.4 Cu–O (1.93 Å) and 3.4 V–O (1.70 Å) bonds per nm², for the two new faces together.", "The slab is bare and stoichiometric. A learned potential (PET-OMat) chose its cut and starting positions, from which r²SCAN relaxed it, with its middle held. A reconstruction may have been missed.", "The remaining notes are on the crystal's structure and ground state.", "r²SCAN binds monovalent Cu in oxides too weakly against divalent Cu and the metal, by about 0.1 eV for each Cu atom in our test against measurement. So it makes Cu₂O unstable against CuO and Cu, though the real one is stable.", "r²SCAN puts Cu's and Ag's filled d levels too high, so such a compound's gap is typically 0.8 to 1.5 eV too narrow, and can close."], "caution": "Some of these results are doubtful; see the notes after them.", "structure": {"cell": {"a": 5.7, "b": 8.624, "c": 6.246}, "sites": [["Cu", "4c", 0, 0.3362, 0.25], ["Mg", "4a", 0, 0, 0], ["V", "4c", 0, 0.6436, 0.25], ["O", "8f", 0, 0.2412, 0.5299], ["O", "8g", 0.2479, 0.0231, 0.25]], "relaxed_in": "r²SCAN", "starting_structure": "a calculated one from the Materials Project", "slab": {"atoms": 84, "thickness_A": 15.7, "surface_cell": {"a": 5.17, "b": 11.43, "gamma": 95.6}}}, "values": {"surface_energy_J_per_m2": 0.86, "ionisation_energy_eV": 5.03, "electron_affinity_eV": 3.67, "ionisation_energy_hse06_eV": 5.86, "electron_affinity_hse06_eV": 3.23, "gap_at_face_eV": 1.35, "tensile_surface_stress_averaged_over_directions_N_per_m": 1.7, "outer_atoms_move_out_from_slab_middle_A": {"O": {"least": 0.18, "greatest": 0.47}}}, "ground_state": {"method": "r²SCAN", "program": "dft", "energy_above_hull_meV_per_atom": 19, "magnetic_order": "none"}, "notes_on_the_results": {"notes": ["Relaxing forms new V–O bonds of 1.81 Å in place of severed ones.", "It moves Cu atoms by up to 1.8 Å, so the values are of a face that has rearranged, and may no longer end as it was cut."]}, "run_times": {"this_property": ["The learned potential PET-OMat, first guess at the structure, which DFT may not use (14 atoms): 11 s on 4 vCPUs (Intel Xeon).", "The learned potential PET-OMat, screening and relaxations of candidate slabs, 3 runs (at most 128 atoms): from 2.9 min (1 face) to 10 min (13 faces) on 16 vCPUs (AMD EPYC), summing to 16 min.", "r²SCAN relaxation in a fixed cell, 6 runs (cell with vacuum): from 16 s (42 atoms, 9 k-points, 6 steps) to 1.9 min (140 atoms, 4 k-points, 7 steps) on 16 vCPUs (AMD EPYC), summing to 5.8 min.", "r²SCAN single point, 5 runs: from 11 s (14 atoms, 96 k-points) to 50 s (42 atoms, 16 k-points, cell with vacuum) on 4 vCPUs (AMD EPYC), summing to 2.0 min.", "r²SCAN single point, 7 runs (cell with vacuum): from 17 s (56 atoms, 6 k-points) to 72 s (140 atoms, 6 k-points) on 16 vCPUs (AMD EPYC), summing to 4.3 min.", "r²SCAN single point with band energies, 3 runs (cell with vacuum): from 49 s (70 atoms, 16 k-points, bands at 22 k-points) to 2.5 min (140 atoms, 6 k-points, bands at 17 k-points) on 16 vCPUs (AMD EPYC), summing to 5.0 min.", "r²SCAN single point with band energies, 2 runs (14 atoms, bands at 1 k-point): 7 s (48 k-points) and 12 s (180 k-points) on 4 vCPUs (AMD EPYC).", "HSE06 single point with band energies (14 atoms, 180 k-points, bands at 3 k-points): 42 s on 16 vCPUs (AMD EPYC).", "HSE06 single point, 2 runs (6 k-points, cell with vacuum): 3.9 min (42 atoms) and 24 min (56 atoms) on 16 vCPUs (AMD EPYC).", "HSE06 single point (84 atoms, 4 k-points, cell with vacuum): 26 min on 32 vCPUs (AMD EPYC).", "Together these used 30 vCPU-hours.", "These runs were for 3 cuts of its faces together."]}}